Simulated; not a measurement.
{"formula": "CaHfS3", "space_group": "Pnma", "property": "point defect", "of": {"defect": "interstitial H"}, "method": {"name": "DD-RSH-CAM supercell at one k-point, with the atoms held where r²SCAN left them after a search in PBEsol, and corrected for its size", "program": "VASP 6.6.1, with our DFT code for the band gap and the permittivities, and pydefect 0.10.1 for the correction", "known_error": "Hydrogen's levels were 0.13 eV from measured ones on average in eight semiconductors."}, "notes": ["Charges from +1 to −1 were calculated, in a supercell of 60 atoms whose images lie 9.6 Å apart. There, at one mean-value k-point, away from Γ, VASP relaxed twelve defect structures with PBEsol, and then, with r²SCAN, the best at each charge that the defect held. A relaxation stops, often at its first step in the second functional, once it is predicted to gain under 4 meV more in the first or 8 meV in the second, and that gain is counted. One that runs out of steps may have up to 50 meV left. The size correction (after Kumagai and Oba) uses a static permittivity of 32 to 34 by axis.", "Only its likeliest places were calculated, so a lower one may have been missed. Only the nearest neighbours are listed, so longer bonds may be left out.", "The remaining notes are on the crystal's structure and ground state.", "The gap in r²SCAN is typically 20 to 30% too narrow, by our tests."], "structure": {"cell": {"a": 6.999, "b": 9.562, "c": 6.533}, "sites": [["Ca", "4c", 0.0908, 0.25, 0.4681], ["Hf", "4a", 0, 0, 0], ["S", "4c", 0.4672, 0.25, 0.622], ["S", "8d", 0.1911, 0.5616, 0.6841]], "relaxed_in": "r²SCAN", "starting_structure": "a calculated one from the Materials Project"}, "values": {"host_band_gap_eV": 2.58, "stable_charges": [1, -1], "transition_levels": [{"charges": "+1/-1", "above_valence_band_eV": 2.22, "below_conduction_band_eV": 0.35}]}, "ground_state": {"method": "r²SCAN", "program": "our DFT code", "energy_above_hull_meV_per_atom": 30, "magnetic_order": "none"}, "notes_on_the_results": {"notes": ["VASP then ran DD-RSH-CAM on two of the defect's structures and on the perfect cell, with the atoms held. Those are the states that were stable in r²SCAN or might become so, and the hybrid hasn't tested any other charge. The valence-band top is the perfect cell's highest level, moved by r²SCAN's step from its k-point to the true top, and the gap of 2.6 eV is DD-RSH-CAM's by our DFT code. These values leave out spin–orbit coupling, which narrows the ground state's gap by 0.06 eV. DD-RSH-CAM's share of exact exchange falls from 100% at short range to 13% at long range, which is the inverse of the crystal's electronic permittivity, and is half way between at 0.4 Å. Where a band edge is made of d levels whose shell isn't full, DD-RSH-CAM's gap can be far too wide: by 1 to 3 eV in the monoxides from MnO to NiO (Liu et al., 2020, J. Phys.: Condens. Matter 32, 015502). In our tests it is 0.7 eV too wide in TiO₂, whose shell is empty, and in LiCoO₂, whose cobalt has no moment, it is 6.5 eV where HSE06 gives 4.2.", "As the Fermi level rises through the gap, the defect's charge goes from +1 to −1. (+1/−1) lies 2.22 eV above the valence-band top and 0.35 eV below the conduction-band bottom. It takes more than one electron at once (negative U), and there the charge 0 lies 0.35 eV higher by a hydrogen-like estimate.", "Counting from the valence-band top, the study from r²SCAN's energies, in HSE06's gap of 2.3 eV, has (+1/−1) at 2.01 eV. That puts (+1/−1) 0.33 eV below HSE06's conduction-band bottom.", "At a charge of +1, it has 1 S at 1.34 Å. At a charge of −1, it has 1 Hf at 1.81 Å and 1 Ca at 2.08 Å."]}, "run_times": {"this_property": ["Our DFT code, r²SCAN DFPT permittivity and Born charges with their ground state (20 atoms, 36 k-points, further k-points of its own for the field's response): 1.8 min on 16 vCPUs (AMD EPYC).", "Our DFT code, RPA@r²SCAN dielectric matrix at one q-point with its ground state (20 atoms, 2 k-points, 1,824 empty bands, 150 eV screening cutoff): 75 s on 16 vCPUs (AMD EPYC).", "Our DFT code, DD-RSH-CAM single point (20 atoms, 24 k-points): 2.2 min on 16 vCPUs (AMD EPYC).", "Our DFT code, DD-RSH-CAM's screened stand-in single point with band energies (20 atoms, 24 k-points, bands at 4 k-points): 3.8 min on 16 vCPUs (AMD EPYC).", "Our DFT code, r²SCAN single point (20 atoms, 24 k-points): 15 s on 4 vCPUs (AMD EPYC).", "Our DFT code, HSE06 single point with band energies (20 atoms, 24 k-points, bands at 4 k-points): 3.3 min on 16 vCPUs (AMD EPYC).", "Our DFT code, r²SCAN single point with band energies (20 atoms, 54 k-points, bands at 4 k-points): 21 s on 4 vCPUs (AMD EPYC).", "Our DFT code, r²SCAN DFPT Γ-point phonons, permittivity and Born charges with their ground state (20 atoms, 36 k-points, further k-points of its own for the field's response): 2.5 min on 16 vCPUs (AMD EPYC).", "pydefect, finite-size charge corrections, 15 runs: 2 to 3 s each on 4 vCPUs (AMD EPYC), summing to 40 s.", "Its runs, timed or not, include those on the perfect crystal, and the semilocal search for the defect's structures."]}}